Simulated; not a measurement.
{"formula": "Ge13Si16P3", "space_group": "P1", "property": "relaxed structure and formation energy", "method": {"name": "r²SCAN", "program": "dft", "known_error": "On alloys and other crystals with few anions or none in our tests, it missed measured formation enthalpies by 0.05 eV per atom and volumes by 1.5% on average. Its competing phases and elements may have used any of our builds. Put on one zero, their energies agreed within 0.13 meV per atom in nine of ten, but about one magnetic run in fifty ended in another state."}, "notes": ["A learned potential took the relaxation's first steps, and DFT finished it. No distortion of lower symmetry was looked for, except any that an order of spins or orbitals brings, so the crystal may be unstable against one.", "The hull is built from a list of measured and predicted phases of these elements, in the same method. Most of those were relaxed by a learned potential and then loosely by DFT, which in a few left the potential's cell as it was.", "The states at the Fermi level are averaged over about 0.1 eV.", "A label such as Ge1 counts that element's sites, in the structure's order.", "Our list of phases has no other structure of this formula, so none was compared."], "structure": {"cell": {"a": 5.43, "b": 11.107, "c": 12.226, "alpha": 64.72, "beta": 89.52, "gamma": 89.71}, "sites": [["Ge", "1a", 0, 0, 0], ["Ge", "1a", 0.0042, 0.7434, 0.503], ["Ge", "1a", 0.2347, 0.4283, 0.3745], ["Ge", "1a", 0.2506, 0.6756, 0.8729], ["Ge", "1a", 0.2534, 0.0578, 0.615], ["Ge", "1a", 0.2529, 0.8098, 0.1266], ["Ge", "1a", 0.504, 0.3754, 0.2402], ["Ge", "1a", 0.4941, 0.4926, 0.5027], ["Ge", "1a", 0.4997, 0.2398, 1.0032], ["Ge", "1a", 0.736, 0.9365, 0.8714], ["Ge", "1a", 0.747, 0.5688, 0.112], ["Ge", "1a", 0.9911, 0.6235, 0.25], ["Ge", "1a", 0.9979, 0.8669, 0.7442], ["Si", "1a", 0.234, 0.306, 0.1252], ["Si", "1a", 0.2423, 0.5517, 0.6322], ["Si", "1a", 0.2498, 0.1846, 0.8707], ["Si", "1a", 0.2515, 0.9378, 0.3804], ["Si", "1a", 0.4898, 0.75, 0.9939], ["Si", "1a", 0.4989, 0.8716, 0.2558], ["Si", "1a", 0.5113, 0.6064, 0.7522], ["Si", "1a", 0.536, 0.9911, 0.4987], ["Si", "1a", 0.7358, 0.6846, 0.3779], ["Si", "1a", 0.7462, 0.0549, 0.1349], ["Si", "1a", 0.7443, 0.304, 0.6261], ["Si", "1a", 0.7513, 0.4248, 0.8765], ["Si", "1a", 0.9871, 0.2401, 0.4981], ["Si", "1a", 1.0015, 0.12, 0.256], ["Si", "1a", 1.0012, 0.4901, 0.997], ["Si", "1a", 1.0003, 0.3648, 0.7495], ["P", "1a", 0.4944, 0.1275, 0.745], ["P", "1a", 0.7307, 0.7964, 0.6292], ["P", "1a", 0.7433, 0.1812, 0.375]], "relaxed_in": "r²SCAN", "before_relaxation": {"source": "a calculated one from the Open Quantum Materials Database", "space_group": "P1", "cell": {"a": 5.552, "b": 11.136, "c": 12.371, "alpha": 63.62, "beta": 89.28, "gamma": 89.57}, "sites": [["Ge", "1a", 0, 0, 0], ["Ge", "1a", 0.0011, 0.7437, 0.5], ["Ge", "1a", 0.2367, 0.425, 0.3802], ["Ge", "1a", 0.2507, 0.6751, 0.8756], ["Ge", "1a", 0.2525, 0.0589, 0.6201], ["Ge", "1a", 0.2545, 0.8077, 0.1271], ["Ge", "1a", 0.4936, 0.3628, 0.248], ["Ge", "1a", 0.4958, 0.4922, 0.5055], ["Ge", "1a", 0.498, 0.2443, 0.9991], ["Ge", "1a", 0.735, 0.9336, 0.8754], ["Ge", "1a", 0.7489, 0.5586, 0.1191], ["Ge", "1a", 0.991, 0.6204, 0.2525], ["Ge", "1a", 0.9938, 0.8677, 0.7459], ["Si", "1a", 0.2324, 0.303, 0.1249], ["Si", "1a", 0.2435, 0.5537, 0.6316], ["Si", "1a", 0.2494, 0.1867, 0.8701], ["Si", "1a", 0.2513, 0.9363, 0.3755], ["Si", "1a", 0.4903, 0.7431, 0.9991], ["Si", "1a", 0.4996, 0.8711, 0.2535], ["Si", "1a", 0.5029, 0.615, 0.7469], ["Si", "1a", 0.5099, 0.9911, 0.4973], ["Si", "1a", 0.7365, 0.6843, 0.3769], ["Si", "1a", 0.7448, 0.0565, 0.132], ["Si", "1a", 0.7478, 0.3035, 0.6299], ["Si", "1a", 0.7519, 0.4327, 0.8715], ["Si", "1a", 0.9829, 0.2386, 0.5029], ["Si", "1a", 0.9976, 0.1166, 0.2534], ["Si", "1a", 0.9979, 0.4877, 0.9976], ["Si", "1a", 0.9989, 0.3674, 0.7493], ["P", "1a", 0.495, 0.1278, 0.7482], ["P", "1a", 0.7333, 0.8045, 0.6234], ["P", "1a", 0.7552, 0.1719, 0.3812]]}}, "values": {"formation_energy_eV_per_atom": 0.062, "energy_above_hull_meV_per_atom": 96, "cohesive_energy_eV_per_atom": 4.16, "band_gap_eV": 0.0, "states_at_fermi_level_per_eV_per_atom": 0.22, "unenhanced_sommerfeld_coefficient_mJ_per_K2_per_mol_of_atoms": 0.52, "density_g_per_cm3": 3.7, "volume_Å3_per_atom": 20.84, "magnetic_order": "none", "dimensions_of_bonding": 3, "is_polar": true, "nearest_neighbours_Å": {"Si–P": 2.3, "Si–Si": 2.34, "Ge–Si": 2.37, "Ge–P": 2.38}, "neighbours": {"Ge1, Ge6 and Ge11": "2 Si at 2.37 to 2.41 Å and 2 Ge at 2.43 to 2.45 Å", "Ge2": "1 P at 2.38 Å and 3 Si (1 at 2.41, 1 at 2.42 and 1 at 2.44 Å) [GePSi₃ tetrahedron, angles 104 to 114°]", "Ge3 and Ge12": "1 Si at 2.38 to 2.40 Å and 3 Ge at 2.43 to 2.44 Å", "Ge4 and Ge8": "3 Si at 2.38 to 2.41 Å and 1 Ge at 2.44 to 2.45 Å", "Ge5": "2 Si at 2.40 Å, 1 P at 2.44 Å and 1 Ge at 2.46 Å", "Ge7 and Ge10": "1 Si at 2.38 to 2.39 Å, 2 Ge at 2.44 to 2.45 Å and 1 P at 2.41 to 2.46 Å", "Ge9": "4 Si (1 at 2.39 and 3 at 2.40 Å) [tetrahedron]", "Ge13": "1 P at 2.38 Å and 3 Ge (2 at 2.45 and 1 at 2.46 Å)", "Si1, Si2, Si10 and Si15": "2 Si at 2.34 to 2.36 Å and 2 Ge at 2.38 to 2.42 Å", "Si3 and Si13": "1 P at 2.31 Å, 1 Si at 2.35 to 2.37 Å and 2 Ge at 2.39 to 2.40 Å", "Si4, Si6 and Si12": "3 Si at 2.34 to 2.37 Å and 1 Ge at 2.39 to 2.44 Å", "Si5": "4 Ge (2 at 2.37 and 2 at 2.38 Å) [tetrahedron, angles 106 to 114°]", "Si7 and Si11": "1 P at 2.32 to 2.33 Å, 2 Si at 2.34 to 2.37 Å and 1 Ge at 2.39 to 2.41 Å", "Si8": "2 P at 2.30 and 2.32 Å, 1 Si at 2.37 Å and 1 Ge at 2.40 Å", "Si9": "1 Si at 2.36 Å and 3 Ge (1 at 2.38 and 2 at 2.41 Å)", "Si14": "1 P at 2.31 Å and 3 Si (2 at 2.36 and 1 at 2.37 Å)", "Si16": "4 Si (2 at 2.35 and 2 at 2.36 Å) [tetrahedron]", "P1 and P2": "2 Si at 2.31 to 2.33 Å and 2 Ge at 2.38 to 2.44 Å [PSi₂Ge₂ tetrahedron, angles 104 to 122°]", "P3": "3 Si (1 at 2.30 and 2 at 2.31 Å) and 1 Ge at 2.46 Å [PSi₃Ge tetrahedron, angles 106 to 119°]"}, "lowest_mixture_of_other_formulas": [{"formula": "Ge", "share_of_atoms": 0.406}, {"formula": "Si", "share_of_atoms": 0.406}, {"formula": "SiP", "space_group": "Cmc2_1", "share_of_atoms": 0.188, "formation_energy_eV_per_atom": -0.182, "structure_is_from": "the Materials Project"}], "energy_above_that_mixture_meV_per_atom": 96}, "notes_on_the_results": {"notes": ["The formation energy is relative to diamond Ge, diamond Si and black P (measured enthalpies usually start from red P or else from white P, which lies higher).", "No moments survive from a start with parallel spins.", "Its Fermi level lies about 0.8 eV above a gap of about 0.3 eV, with 3 electrons between them for every 32 atoms."]}, "run_times": {"relaxation_and_ground_state": ["The learned potential PET-MAD, first guess at the structure, which DFT may not use (32 atoms): 14 s on 4 vCPUs (AMD EPYC).", "r²SCAN single point, 4 runs (32 atoms): from 20 s (16 k-points, spin-polarised) to 79 s (144 k-points) on 16 vCPUs, summing to 2.9 min.", "r²SCAN relaxation, 2 runs (32 atoms): 85 s (60 k-points, 7 steps) and 3.1 min (144 k-points, 9 steps) on 16 vCPUs (AMD EPYC).", "r²SCAN single point with band energies (32 atoms, 84 k-points, bands at 214 k-points): 99 s on 16 vCPUs (AMD EPYC).", "Together these used 2.5 vCPU-hours."]}}